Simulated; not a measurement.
{"formula": "C10H7BrClNO", "space_group": "P-1", "property": "band gap", "method": {"name": "HSE06, without phonons or spin–orbit coupling, but for the values that name the coupling", "program": "dft", "known_error": ""}, "notes": ["HSE06's band edges were sought on its k-mesh, at points where the ground state's bands lie at or near their edges, and where its own levels pointed to a narrower gap. So a place that symmetry doesn't fix is usually taken from those bands, and is only rough.", "Coordinates of k are in the reciprocal axes of the conventional cell."], "structure": {"cell": {"a": 5.487, "b": 7.25, "c": 12.217, "alpha": 89.72, "beta": 98.19, "gamma": 99.35}, "sites": [["C", "2i", 0.016, 0.2398, 0.0294], ["C", "2i", 0.0591, 0.142, 0.2194], ["C", "2i", 0.0855, 0.8555, 0.8833], ["C", "2i", 0.1335, 0.7587, 0.078], ["C", "2i", 0.1559, 0.6082, 0.355], ["C", "2i", 0.2093, 0.693, 0.2516], ["C", "2i", 0.2628, 0.332, 0.0462], ["C", "2i", 0.3052, 0.2334, 0.2338], ["C", "2i", 0.408, 0.3301, 0.1485], ["C", "2i", 0.4182, 0.7892, 0.2169], ["H", "2i", 0.0155, 0.932, 0.7123], ["H", "2i", 0.0367, 0.4724, 0.3446], ["H", "2i", 0.2759, 0.9298, 0.8977], ["H", "2i", 0.3262, 0.6008, 0.411], ["H", "2i", 0.3414, 0.4018, 0.978], ["H", "2i", 0.3997, 0.1719, 0.7352], ["H", "2i", 0.4, 0.5997, 0.8378], ["O", "2i", 0.0239, 0.6733, 0.1623], ["N", "2i", 0.3682, 0.8293, 0.1071], ["Br", "2i", 0.0365, 0.2426, 0.5597], ["Cl", "2i", 0.4939, 0.2236, 0.3598]], "relaxed_in": "r²SCAN+rVV10", "starting_structure": "a measured one from the Crystallography Open Database"}, "values": {"band_gap_eV": 3.45, "gap_type": "indirect", "valence_top_at": "zone-boundary point k = (0.5, 0, −0.5)", "conduction_bottom_at": "near k = (0.47, −0.42, 0.22)", "least_direct_gap_eV": 3.48, "least_direct_gap_at": "zone-boundary point k = (0.5, −0.5, 0)", "band_gap_with_spin_orbit_eV": 3.45}, "ground_state": {"method": "r²SCAN+rVV10", "program": "dft", "energy_above_hull_meV_per_atom": 314, "band_gap_eV": 2.77, "magnetic_order": "none"}, "notes_on_the_results": {"notes": ["Spin–orbit coupling doesn't change the gap in r²SCAN on this structure, and so is taken not to change HSE06's.", "The remaining notes are on the crystal's structure and ground state.", "Its volume ends 8% smaller than in the measured structure from which it began. The calculation leaves out thermal and zero-point expansion."]}, "run_times": {"this_property": ["HSE06 single point with band energies (42 atoms, 24 k-points, bands at 6 k-points): 27 s on 32 vCPUs (AMD EPYC).", "r²SCAN single point, 2 runs (42 atoms): 7 s (24 k-points) and 21 s (100 k-points) on 16 vCPUs (AMD EPYC).", "r²SCAN single point with band energies, 3 runs (42 atoms, 24 k-points): from 10 s (bands at 15 k-points) to 17 s (bands at 114 k-points) on 16 vCPUs (AMD EPYC), summing to 38 s.", "r²SCAN+SOC single point with band energies (42 atoms, 24 k-points, with a search for the band edges over many further k-points): 24 s on 16 vCPUs (AMD EPYC).", "Together these used 38 vCPU-minutes.", "Of these, the runs added for a study of the band edges with spin–orbit coupling (methods run: r²SCAN, r²SCAN+SOC) used 24 vCPU-minutes.", "A calculation may also rest on runs that weren't added for it."]}}